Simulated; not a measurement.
{"molecule": "NbO(OH)2", "what": "The cross section and rate for the ionisation of dihydroxooxoniobium by electrons, with its polarisability, in the gas", "formula": "H2NbO3", "ligands": {"OH": "hydroxo"}, "about": "Each species is calculated as one molecule in vacuum, in its lowest form found. Molecules are chosen to fill series, and some have never been made.", "series": ["The ions of MO(OH)2, in the gas", "The ions of Nb(O)X2, in the gas", "The ions of NbO(OH)ₙ, in the gas"], "method": {"structure": "The lowest form found of the neutral, a doublet, from starts that the learned potential OrbMol-v2 proposed. It was relaxed in ωB97X-D3(BJ), in PySCF.", "cross_section": "The binary-encounter-Bethe (BEB) model of Kim and Rudd (Phys. Rev. A 50, 3954), a formula with no fitted constant, on the binding and kinetic energies of Hartree–Fock orbitals from PySCF 2.15.1. Those are in def2-TZVP. The level with the largest share (98%) of the orbital that ωB97X-D3(BJ)'s ion lacks is moved to ωB97M-V's vertical ionisation energy, as is any that lies above that, and the others keep Hartree–Fock's energies, which are often too deep. The rates depend strongly on those levels, so they're rougher than the peak. It's the total over all the ions that a collision gives, but leaves out excitation followed by autoionisation. Orbitals of like energies are listed together. Atoms beyond Ne have that basis uncontracted, and SBKJC core potentials, after Huo and Kim (Chem. Phys. Lett. 319, 576). Ionisation from those cores is left out.", "on_G₀W₀'s_levels": "The same sum, on ωB97X-D3(BJ)'s orbitals in that basis, with their binding energies from PySCF's G₀W₀ (density-fitted, by analytic continuation), and with no level moved. Each estimates a band of the photoelectron spectrum, without spin–orbit coupling, though beyond about 20 eV a real band often breaks up into satellites. Levels that DFT puts deeper than 40 eV only keep DFT's energies, and are marked so. A level's make-up is Löwdin's, in the free atoms' orbitals. Each spin has levels of its own, which only roughly stand for the ion's multiplets.", "dipole_and_polarisability": "ωB97M-V without its VV10 term, in PySCF, with all electrons in x2c-TZVPPall and diffuse functions. The polarisability is the electronic part alone, from the dipole in small static fields."}, "checks_against_measurements": ["On 1 measured peak cross section of a transition metal's compound, BEB on Hartree–Fock's levels is off by 0.30 Å² (2.0%), but that is too few to judge. BEB on G₀W₀'s levels is off by 9.7%.", "The rates, and the cross sections away from the peak, aren't checked.", "On 23 measured first photoelectron bands of transition metals' compounds (mostly closed shells), G₀W₀ is off by a mean of 0.25 eV (2.6%) and at most 0.7 eV, which passes the limit of 5% that was set beforehand. Their deeper levels aren't checked.", "On 16 measured polarisabilities (of hydrides, halides, three metallocenes and OsO4), ωB97M-V is off by a mean of 0.31 Å³ (3.6%), which passes the limit of 6% that was set beforehand, as do its trends. It had no case like this one, so this counts as unchecked."], "vertical_ionisation_energy_eV": {"ωB97M-V": 7.99, "PBE0-D3(BJ)": 7.99, "r²SCAN-D4": 7.88, "B2GP-PLYP-D3(BJ)": 7.82, "CCSD(T)": 7.94}, "Hartree–Fock_orbitals_[binding_eV,kinetic_eV,electrons]": [[9.5, 39.7, 1, "moved to the ionisation energy"], [12.7, 51.7, 1], [13.0, 55.0, 1], [13.4, 56.8, 2], [13.6, 64.6, 2], [13.9, 61.2, 2], [14.3, 55.1, 3], [14.5, 56.0, 1], [15.5, 56.2, 2], [19.0, 53.8, 4], [32.1, 81.9, 2], [35.6, 74.6, 4], [46.2, 46.9, 1], [47.5, 45.3, 1], [48.7, 45.3, 4], [77.2, 30.9, 2], [559.4, 794.5, 6]], "BEB_cross_section_Å²": {"8 eV": 0.0011, "10 eV": 0.201, "12 eV": 0.39, "15 eV": 0.961, "20 eV": 2.7, "30 eV": 5.39, "50 eV": 7.85, "70 eV": 8.74, "100 eV": 8.93, "200 eV": 7.64, "500 eV": 4.77, "1000 eV": 2.97}, "its_peak": {"eV": 92, "Å²": 8.95}, "BEB_rate_coefficient_for_Maxwellian_electrons_m³_per_s": {"kT = 2 eV": {"value": 2.5e-16, "with_the_methods'_highest_and_lowest_ionisation_energies": [2.5e-16, 2.7e-16]}, "kT = 3 eV": {"value": 1.7e-15, "with_the_methods'_highest_and_lowest_ionisation_energies": [1.7e-15, 1.7e-15]}, "kT = 5 eV": {"value": 1e-14, "with_the_methods'_highest_and_lowest_ionisation_energies": [1e-14, 1e-14]}, "kT = 10 eV": {"value": 5.5e-14, "with_the_methods'_highest_and_lowest_ionisation_energies": [5.5e-14, 5.5e-14]}}, "on_G₀W₀'s_levels": {"G₀W₀_levels_[binding_eV,kinetic_eV,electrons,make-up]": [[7.9, 36.9, 1, "61% Nb 4d, 23% Nb 5s"], [11.9, 58.2, 1, "88% O 2p"], [11.9, 61.3, 5, "88% O 2p"], [12.2, 62.3, 2, "92% O 2p"], [12.8, 55.2, 4, "79% O 2p, 20% Nb 4d"], [13.7, 56.5, 2, "74% O 2p, 20% Nb 4d"], [17.3, 55.5, 4, "70% O 2p"], [26.9, 83.8, 2, "80% O 2s"], [30.6, 75.3, 4, "74% O 2s"], [42.2, 45.6, 2, "96% Nb 4p", "DFT's"], [43.1, 45.1, 4, "93% Nb 4p", "DFT's"], [67.8, 31.0, 2, "97% Nb 4s", "DFT's"], [523.0, 793.9, 6, "100% O 1s", "DFT's"]], "BEB_cross_section_Å²": {"8 eV": 0.00511, "10 eV": 0.218, "12 eV": 0.433, "15 eV": 1.65, "20 eV": 3.81, "30 eV": 6.81, "50 eV": 9.54, "70 eV": 10.4, "100 eV": 10.5, "200 eV": 8.85, "500 eV": 5.46, "1000 eV": 3.38}, "its_peak": {"eV": 86, "Å²": 10.6}, "BEB_rate_coefficient_for_Maxwellian_electrons_m³_per_s": {"kT = 2 eV": 3.3e-16, "kT = 3 eV": 2.3e-15, "kT = 5 eV": 1.4e-14, "kT = 10 eV": 7.1e-14}, "agreement": "Its first level, at 7.95 eV, is within 1% of ωB97M-V's vertical ionisation energy. Its peak is 18% above that on Hartree–Fock's levels, and its rate at kT = 3 eV is 41% above theirs."}, "in_ωB97M-V": {"dipole_moment_D": 1.35, "mean_polarisability_Å³": 7.99}, "atoms_in_ωB97X-D3(BJ)_Å": "Nb 0.000 0.000 0.000; O -0.375 -1.374 -0.923; O 1.548 0.996 -0.506; H 2.212 0.962 -1.195; O -1.420 0.789 1.004; H -2.357 0.638 1.127", "run_times": ["ωB97X-D3(BJ) relaxations of a neutral species, with its vibrations, and its single points in four functionals and with spin–orbit coupling, and its ions at that structure, its Hartree–Fock orbitals and its dipole in small fields, in PySCF (6 atoms): 655 s on 4 vCPUs (AMD EPYC).", "ωB97X-D3(BJ) single points of a neutral and its cation, with the neutral's Hartree–Fock orbitals and G0W0 levels, in PySCF (6 atoms): 44 s on 4 vCPUs (AMD EPYC)."]}